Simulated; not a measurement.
{"formula": "NaSr3OsO6", "space_group": "R-3c", "property": "magnetic ordering temperature, exchange couplings and magnons", "method": {"name": "r²SCAN linear response, with a classical Monte Carlo", "program": "The DFT code and UppASD 6.0.2", "known_error": "On insulators it came within a fifth of the measured ordering temperature for 10 of 16 in our first test, but within a quarter for only 3 of 11 in a second, where it gave 0.5 to 5 times the measured one."}, "notes": ["The spins are turned slightly, with all the electrons free to relax, and the energy is mapped on E = −Σ J e·e over pairs of unit vectors, so a positive J favours parallel spins.", "The magnons are from linear spin-wave theory without anisotropy.", "The response is on a k-mesh of 54 points, with 232 empty bands and a smearing of 0.05 eV.", "Moments on 4d and 5d elements, here Os, often shrink when they're turned far, which this model leaves out. Of the insulators on which we first tested this response against measurement, only one had such spins.", "The Curie–Weiss temperature is much rougher than an ordering temperature, and can have the wrong sign where couplings compete.", "A coupling's neighbours are the number of such pairs that an atom of its first site has, on average.", "With the same couplings, quantum spins S would have mean-field and Curie–Weiss temperatures (S + 1)/S times as large as these classical ones.", "The values leave out spin–orbit coupling.", "The remaining notes are on the crystal's structure and ground state.", "With spin–orbit coupling a gap in r²SCAN is usually too narrow, so it needn't be nearer the real one than the gap without.", "The magnetic orders were compared without spin–orbit coupling, which is strong on Os, and can change which is lowest.", "r²SCAN can choose the wrong magnetic order, or give one to a crystal that really has none."], "caution": "Some of these results are doubtful; see the notes after them.", "values": {"neel_temperature_K": 75, "mean_field_temperature_K": 101, "curie_weiss_temperature_K": -116, "model_keeps_the_order": true, "magnon_bandwidth_meV": 19, "fastest_magnon_speed_km_per_s": 11, "slowest_magnon_speed_km_per_s": 8.5, "mean_spins_with_what_they_induce_μB": {"Os": 2.9}, "chief_couplings": [{"pair": "Os–Os", "distance_Å": 5.77, "neighbours": 2, "spins": "opposed", "J_meV": -5.53}, {"pair": "Os–Os", "distance_Å": 5.9, "neighbours": 6, "spins": "opposed", "J_meV": -2.84}, {"pair": "Os–Os", "distance_Å": 6.78, "neighbours": 6, "spins": "parallel", "J_meV": -0.34}]}, "structure": {"cell": {"a": 9.663, "c": 11.538}, "sites": [["Na", "6a", 0, 0, 0.25], ["Sr", "18e", 0.3564, 0, 0.25], ["Os", "6b", 0, 0, 0], ["O", "36f", 0.023, 0.1776, 0.4003]], "relaxed_in": "r²SCAN", "starting_structure": "a guess, made by putting other elements into another crystal's structure, and relaxing or resizing it with learned potentials"}, "ground_state": {"method": "r²SCAN", "program": "dft", "energy_above_hull_meV_per_atom": 0, "magnetic_order": "antiferromagnetic"}, "notes_on_the_results": {"notes": ["In this calculation it is an insulator. The moment on O (0.11 μB) counts as induced, and not as a spin.", "All of one atom's couplings add up to: Os +26.1 meV. In such a sum each counts as positive where it favours this order. The model fades them out between 7 and 14 Å, and each sum is of the faded ones, though the chief couplings are given whole. In the model, parallel spins lie 28 meV per spin above this order, with the structure held.", "In the model this order is stable against every small turn, so no spiral, canting or other order lies lower.", "In our tests this response put near neighbours' couplings up to about 4 meV too far in favour of the order that it started from. With couplings as weak as these, that can decide whether the order is stable, and raise its temperature and its magnons' energies and speeds.", "The remaining notes are on the crystal's structure and ground state.", "Without a U, the gap in r²SCAN of a compound with moments on an open d shell can be several times too narrow."]}, "run_times": {"this_property": ["r²SCAN single point (22 atoms, 54 k-points, spin-polarised, light settings): 9 s on 16 vCPUs (Intel Xeon).", "r²SCAN single point with exchange couplings (22 atoms, 54 k-points, spin-polarised): 2.0 min on 16 vCPUs (Intel Xeon).", "UppASD, classical Heisenberg Monte Carlo temperature scan with the model's ground state and spin waves (2 spins and 64 couplings per cell, supercells of some thousands of spins): 28 s on 16 vCPUs (AMD EPYC).", "Together these used 43 vCPU-minutes."]}}